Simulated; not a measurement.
{"title": "AlCH₃(g) + H* → AlH(CH₃)*, at a surface Ga atom on H-covered GaN(0001)", "sort": "insertion in a surface bond", "process": "epitaxy on GaN from the vapour, or its doping, pretreatment or contamination", "equation": "AlCH₃(g) + H* → AlH(CH₃)*", "surface": "H-covered GaN(0001): the face that ends in Ga. Three top atoms in four bear H. The site is a surface Ga atom. In the equation, * marks a group on the surface.", "molecules": ["monomethylaluminium"], "series": [{"series": "insertion in a surface bond, as the reaction changes (crystal: GaN; face: (0001); cover of the other sites: H; at a surface Ga atom, with one top atom in four uncovered)", "what_changes": "the reaction", "here": "AlCH₃(g) + H* → AlH(CH₃)*"}, {"series": "insertion in a surface bond, as the crystal changes (reaction: AlCH₃(g) + H* → AlH(CH₃)*; face: (0001); cover of the other sites: H)", "what_changes": "the crystal", "here": "GaN, at a surface Ga atom, with one top atom in four uncovered"}, {"series": "insertion in a surface bond, as the face changes (reaction: AlCH₃(g) + H* → AlH(CH₃)*; crystal: GaN; cover of the other sites: H)", "what_changes": "the face", "here": "(0001), at a surface Ga atom, with one top atom in four uncovered"}], "method": {"slab": "The slab has 8 atomic layers, and was built at the bulk's r²SCAN+rVV10 lattice constants. Its lowest two layers are held, as is the underside's ending of H on three dangling bonds in four and BF₃ on the fourth. The top's reconstruction and cover were chosen, and weren't tested against others. For this record DFT relaxed all but the 45 held atoms of the slab's 126 (Ga₄₈B₃N₄₈H₁₈F₉), in a periodic cell of 11.01 by 11.01 Å at 120° (1.05 nm²) that is 27.5 Å high.", "dft": "Plane-wave PAW DFT in our DFT code, with a cutoff of 570 eV (around which the plane waves fade out), a 2×2 mesh of k-points shifted from Γ by 0.5 and 0.5 of a step, Gaussian smearing of 0.02 eV and a dipole correction. Each gas is one molecule in a box, at the same cutoff. Structures were converged on r²SCAN+rVV10's own forces, to 0.03 eV/Å unless a doubt says otherwise, by our optimiser, in which a learned potential only chooses the next point. Each energy is then a single point with a search for lower electronic states, magnetic ones included. The values in HSE06-D3(BJ), rev-vdW-DF2, RPBE and ωB97M-V are such single points on r²SCAN+rVV10's structures, and not those methods' own minima or saddles. RPBE has no dispersion term, so can put a state that dispersion binds, as it does a large adsorbed molecule, far too high.", "search": "Paths were searched with the potential PET-MAD (PET-MAD-S 1.6, learned from r²SCAN without spin), with D3(BJ) added. From 1 choice of reacting atoms it relaxed 112 poses with the bonds half made, tried to climb from 21 of them to saddles, and drove the bonds from 10 other starts, and found 12 paths, repeats included. 5 of the lowest paths were then tried in DFT. The record gives one that runs downhill from the gas if there is one, and otherwise the lowest, preferring those without side reactions. Each saddle has a negative curvature in DFT, and was followed down on both sides. A lower path, or another reaction altogether, may exist. Any barrier between the gas and the path's start wasn't searched for in DFT.", "zero_point_terms": "They are harmonic, from the vibrations of 10 atoms at and around the reacting bonds, with all the others held. Each is for r²SCAN+rVV10's own states, and needn't suit a method whose value is between others.", "warnings": "The optimiser's points go through the program's interface for dynamics, which can warn of a trajectory's energy whenever the search jumps to an unrelated structure. A real change of electronic state at a given structure shows against its single point, and is then listed as a doubt."}, "known_errors": ["This sort of step hasn't been checked against measurements. Where 17 of our saddles' energies from the gas were set against experiments, mostly for small molecules on silicon and metals, r²SCAN+rVV10 was off by 0.38 eV on average (70% of their mean size), and too low in 16. On the same structures the error was 0.30 eV (55%) in rev-vdW-DF2, 0.28 eV (51%) in RPBE.", "In 94 random steps of this kind, a second search with two to four times the tries found a path more than 0.1 eV lower, or one with no barrier, in 6, where barriers averaged 1.0 eV. Six slower ones hadn't ended, and neither search can find a mechanism that wasn't among its routes.", "On our structures, mostly of non-metals, VASP's single points repeated 133 of r²SCAN+rVV10's barriers to 0.008 eV on average (1% of their mean size), and 159 reaction energies to 0.012 eV (1%). A finer k-mesh moved such values by under 0.01 eV on average (under 1%), and by 0.17 eV at most.", "Energies are electronic ones, extrapolated to no smearing, with no zero-point, thermal or entropy terms and no spin–orbit coupling. They hold for this slab and coverage, and the slab's size wasn't varied for this case."], "doubts": ["Some of these results are doubtful; see the notes after them."], "reacting_bonds": {"site_and_mechanism": "the Al atom enters the Ga–H bond", "bonds_to_form": ["Al127–Ga6", "Al127–H125"], "bonds_to_break": ["Ga6–H125"]}, "outcome": "One saddle was found on the path.", "values": [{"quantity": "barrier", "definition": "The energy of the saddle less that of the adsorbed complex. The path itself starts 0.05 eV above the latter, and no barrier between those two was calculated.", "eV": {"r²SCAN+rVV10": 1.6, "HSE06-D3(BJ)": 1.63, "rev-vdW-DF2": 1.43, "RPBE": 1.36, "ωB97M-V": 1.8}, "agreement": "The slab's 4 methods with dispersion span 0.37 eV, or 23% of r²SCAN+rVV10's value.", "zero_point_term_to_add_eV": {"r²SCAN+rVV10": -0.05}}, {"quantity": "saddle's energy from the gas", "definition": "The energy of the saddle less that of the reactants apart. It's negative where the saddle lies below the gas's level.", "eV": {"r²SCAN+rVV10": -1.41, "HSE06-D3(BJ)": -1.4, "rev-vdW-DF2": -1.2, "RPBE": -0.83, "ωB97M-V": -0.86}, "agreement": "The slab's 4 methods with dispersion agree on the sign, and span 0.55 eV, or 39% of r²SCAN+rVV10's value. RPBE, without dispersion, has the same sign as r²SCAN+rVV10.", "zero_point_term_to_add_eV": {"r²SCAN+rVV10": 0.06}}, {"quantity": "reverse barrier", "definition": "The energy of the saddle less that of the path's end.", "eV": {"r²SCAN+rVV10": 1.11, "HSE06-D3(BJ)": 1.15, "rev-vdW-DF2": 0.91, "RPBE": 0.59, "ωB97M-V": 1.37}, "agreement": "The slab's 4 methods with dispersion span 0.46 eV, or 41% of r²SCAN+rVV10's value.", "zero_point_term_to_add_eV": {"r²SCAN+rVV10": -0.03}}, {"quantity": "adsorption energy", "definition": "The energy of the adsorbed complex less that of the reactants apart. It's negative where the gas binds, before it reacts. Only places near the reacting sites were searched.", "eV": {"r²SCAN+rVV10": -3.02, "HSE06-D3(BJ)": -3.03, "rev-vdW-DF2": -2.63, "RPBE": -2.19, "ωB97M-V": -2.66}, "agreement": "The slab's 4 methods with dispersion agree on the sign, and span 0.40 eV, or 13% of r²SCAN+rVV10's value. RPBE, without dispersion, has the same sign as r²SCAN+rVV10.", "zero_point_term_to_add_eV": {"r²SCAN+rVV10": 0.11}}, {"quantity": "reaction energy", "definition": "The energy of the path's end less that of the reactants apart. It's negative where the step releases energy. The product is the minimum in which this path ends, and may not be the lowest.", "eV": {"r²SCAN+rVV10": -2.52, "HSE06-D3(BJ)": -2.54, "rev-vdW-DF2": -2.11, "RPBE": -1.42, "ωB97M-V": -2.23}, "agreement": "The slab's 4 methods with dispersion agree on the sign, and span 0.43 eV, or 17% of r²SCAN+rVV10's value. RPBE, without dispersion, has the same sign as r²SCAN+rVV10.", "zero_point_term_to_add_eV": {"r²SCAN+rVV10": 0.09}}], "rate_constants": {"about": "log₁₀ of rates in s⁻¹ over one saddle at one site, by harmonic transition-state theory. Each takes its method's energies, and r²SCAN+rVV10's quantum vibrations of the atoms that the zero-point terms cover, with those under 50 cm⁻¹ raised to that. The spread is that of the methods with dispersion. It isn't the whole error, since tunnelling, other paths, anharmonic motion and the other atoms' entropy are left out. None is given where a barrier is too low for the theory, or from a molecule that the method binds by under 3kT. They haven't been checked against measurements, and aren't rates of growth or etching.", "tables": [{"of": "From the adsorbed complex over the saddle. The molecule can desorb instead, so this doesn't rank gases by how readily they react.", "rates": [{"celsius": 700, "log10_per_second": {"r²SCAN+rVV10": 5.0, "HSE06-D3(BJ)": 4.8, "rev-vdW-DF2": 5.9, "RPBE": 6.2, "ωB97M-V": 4.0}, "spread_in_decades": 1.9}, {"celsius": 900, "log10_per_second": {"r²SCAN+rVV10": 6.4, "HSE06-D3(BJ)": 6.3, "rev-vdW-DF2": 7.2, "RPBE": 7.4, "ωB97M-V": 5.5}, "spread_in_decades": 1.7}, {"celsius": 1100, "log10_per_second": {"r²SCAN+rVV10": 7.4, "HSE06-D3(BJ)": 7.3, "rev-vdW-DF2": 8.0, "RPBE": 8.3, "ωB97M-V": 6.7}, "spread_in_decades": 1.3}]}, {"of": "Backwards from the path's end over the saddle.", "rates": [{"celsius": 700, "log10_per_second": {"r²SCAN+rVV10": 8.0, "HSE06-D3(BJ)": 7.7, "rev-vdW-DF2": 9.0, "RPBE": 10.6, "ωB97M-V": 6.6}, "spread_in_decades": 2.4}, {"celsius": 900, "log10_per_second": {"r²SCAN+rVV10": 9.0, "HSE06-D3(BJ)": 8.8, "rev-vdW-DF2": 9.8, "RPBE": 11.2, "ωB97M-V": 7.8}, "spread_in_decades": 2.0}, {"celsius": 1100, "log10_per_second": {"r²SCAN+rVV10": 9.6, "HSE06-D3(BJ)": 9.5, "rev-vdW-DF2": 10.4, "RPBE": 11.5, "ωB97M-V": 8.7}, "spread_in_decades": 1.7}]}]}, "notes": ["The first path began above the adsorbed complex, and had its top at -0.39 eV from the reactants apart in r²SCAN+rVV10. So the potential also drove the step's bonds from that complex, and DFT tried the lowest of those paths. This record gives the second path. The first's last energy is -2.53 eV."], "states": {"about": "All of these are r²SCAN+rVV10's, unless a key names another method. An atom's number is its place in the cell, and a bonded neighbour is any atom within about 1.3 times the sum of the covalent radii, which at a saddle can be a mere contact. Energies count from the surface before the step, with any arriving gas far away. An imaginary wavenumber is from DFT's curvature along a direction that the optimiser's model gave, so its size is a lower limit. Stiff vibrations are the harmonic ones above 1300 cm⁻¹, of the atoms around the reacting bonds alone. A slab's gap and edges are those of the whole thin slab at its k-points, surface states and underside included, so they aren't the material's own. Those points omit Γ, so they can overstate even the slab's gap, and serve only to compare states. Where a molecule has no bound empty level, its LUMO is a state of its box. The dipole is the whole cell's, and is positive where its positive end is on top.", "in_order": [{"state": "the surface before the step", "is": "a minimum", "lengths_Å": {"Ga6–H125": 1.55}, "stiff_vibrations_per_cm": [1991], "bonded_neighbours_Å": {"Ga6": "H125 1.55, N17 1.96, N16 1.98, N20 1.99", "H125": "Ga6 1.55"}, "bader_charges_e": {"Ga6": 1.49, "H125": -0.37}, "gap_eV": {"r²SCAN+rVV10": 3.24, "HSE06-D3(BJ)": 4.14}, "band_edges_from_the_vacuum_eV": {"r²SCAN+rVV10": {"highest_filled": -7.14, "lowest_empty": -3.9}, "HSE06-D3(BJ)": {"highest_filled": -7.67, "lowest_empty": -3.53}}, "dipole_e_Å": 0.63}, {"state": "the arriving gas", "is": "a molecule of AlCH₃", "stiff_vibrations_per_cm": [1418, 1418, 2980, 3055, 3056], "bonded_neighbours_Å": {"Al127": "C128 1.98"}, "bader_charges_e": {"Al127": 0.81}, "homo_lumo_gap_eV": {"r²SCAN+rVV10": 2.89, "HSE06-D3(BJ)": 3.46}}, {"state": "the adsorbed complex", "is": "a minimum off the path, the lowest that was found with the gas whole, which may lie at another site", "energy_eV": -3.02, "lengths_Å": {"Al127–Ga1": 2.48, "Al127–H126": 1.84}, "stiff_vibrations_per_cm": [1439, 1443, 1945, 3021, 3101, 3110], "bonded_neighbours_Å": {"Ga1": "N16 1.98, N23 1.98, N13 2.04, Al127 2.48", "H126": "Ga3 1.68, Al127 1.84", "Al127": "H126 1.84, H123 1.84, C128 1.94, Ga1 2.48"}, "bader_charges_e": {"Ga1": 0.64, "H126": -0.61, "Al127": 2.05, "sum over the atoms from the gas": 1.33}, "gap_eV": {"r²SCAN+rVV10": 2.65, "HSE06-D3(BJ)": 3.37}, "dipole_e_Å": 0.96, "other_bonds_since_the_reactants": "Ga1–Al127, H123–Al127 and H126–Al127 formed"}, {"state": "the path's start", "is": "a minimum", "energy_eV": -2.97, "lengths_Å": {"Al127–Ga6": 3.06, "Al127–H125": 1.85, "Ga6–H125": 1.68}, "other_bonds_since_the_reactants": "Ga1–Al127 and H126–Al127 formed"}, {"state": "the saddle", "is": "a saddle", "energy_eV": -1.41, "lengths_Å": {"Al127–Ga6": 2.76, "Al127–H125": 1.61, "Ga6–H125": 3.01}, "angles_deg": {"H125–Ga6–Al127": 32, "Ga6–H125–Al127": 65}, "imaginary_wavenumber_per_cm": 199, "stiff_vibrations_per_cm": [1432, 1449, 1815, 3025, 3095, 3120], "bonded_neighbours_Å": {"Ga6": "N16 1.94, N17 1.96, N20 2.00, Al127 2.76", "H125": "Al127 1.61", "Al127": "H125 1.61, H126 1.85, C128 1.97, Ga6 2.76, Ga1 2.91"}, "bader_charges_e": {"Ga6": 1.19, "H125": -0.71, "Al127": 1.77, "sum over the atoms from the gas": 1.07}, "gap_eV": {"r²SCAN+rVV10": 1.67, "HSE06-D3(BJ)": 2.26}, "dipole_e_Å": 0.78, "other_bonds_since_the_reactants": "Ga1–Al127 and H126–Al127 formed"}, {"state": "the path's end", "is": "a minimum", "energy_eV": -2.52, "lengths_Å": {"Al127–Ga6": 2.48, "Al127–H125": 1.58, "Ga6–H125": 3.89}, "stiff_vibrations_per_cm": [1410, 1454, 1938, 2950, 3012, 3039], "bonded_neighbours_Å": {"Ga6": "N16 1.98, N20 1.99, N17 2.00, Al127 2.48", "H125": "Al127 1.58", "Al127": "H125 1.58, H126 1.81, C128 2.22, Ga6 2.48"}, "bader_charges_e": {"Ga6": 0.65, "H125": -0.72, "Al127": 2.05, "sum over the atoms from the gas": 1.47}, "gap_eV": {"r²SCAN+rVV10": 2.79, "HSE06-D3(BJ)": 3.52}, "dipole_e_Å": 0.96, "other_bonds_since_the_reactants": "Ga1–C128 and H126–Al127 formed"}]}, "structures": {"about": "Positions in Å of the reacting groups and the atoms that hold them, with the vacuum along +z. The slab is periodic in its plane, so two bonded atoms may be printed a cell apart. The minima and saddles are r²SCAN+rVV10's.", "the path's start": "Ga1 3.66 0.02 16.52; Ga6 3.67 3.12 16.34; N16 4.61 1.59 15.70; N17 1.83 3.18 15.73; N20 4.59 4.74 15.79; H125 3.52 2.86 18.00; H126 1.27 1.56 18.00; Al127 2.99 1.19 18.61; C128 2.92 1.35 20.55; H129 2.60 0.41 21.00; H130 2.24 2.13 20.87; H131 3.91 1.59 20.94", "the saddle": "Ga1 3.65 0.14 16.35; Ga6 3.63 3.00 16.42; N16 4.68 1.59 15.61; N17 1.81 3.18 15.74; N20 4.55 4.69 15.85; H125 2.76 3.14 19.31; H126 1.08 1.59 18.04; Al127 2.81 1.66 18.69; C128 3.02 0.14 19.93; H129 2.95 -0.85 19.47; H130 2.27 0.21 20.71; H131 4.01 0.23 20.39", "the path's end": "Ga1 3.67 0.03 16.44; Ga6 3.65 3.13 16.52; N16 4.61 1.59 15.73; N17 1.83 3.20 15.69; N20 4.58 4.73 15.80; H125 2.59 2.30 20.17; H126 1.20 1.68 18.00; Al127 2.85 2.10 18.63; C128 3.64 0.03 18.51; H129 3.92 -1.03 18.56; H130 2.73 0.00 19.12; H131 4.47 0.50 19.06"}, "notes_on_the_results": {"doubts": ["Another proposed path, which might be lower, came to nothing in DFT. It reacted in another way first."]}, "run_times": ["relaxations with the learned potential PET-MAD and D3(BJ) (126 atoms): 36 s on 8 vCPUs (AMD EPYC).", "search for the step's paths with the learned potential PET-MAD and D3(BJ) (131 atoms): 1,536 s on 16 vCPUs (Intel Xeon).", "r²SCAN+rVV10 relaxation in our DFT code, with the learned potential PET-MAD choosing the steps, 3 runs (126 to 131 atoms): 61 to 174 s each on 16 vCPUs (AMD EPYC, AMD EPYC 9R45, Intel Xeon 6975P-C).", "r²SCAN+rVV10 single point in our DFT code, with a search for lower electronic states, 12 runs (126 to 131 atoms): 111 to 998 s each on 16 vCPUs (AMD EPYC, AMD EPYC 9755, Intel Xeon).", "r²SCAN+rVV10 relaxation of a molecule in our DFT code, with the learned potential PET-MAD choosing the steps (5 atoms): 22 s on 8 vCPUs (AMD EPYC).", "r²SCAN+rVV10 single point of a molecule in our DFT code, with a search for lower electronic states (5 atoms): 33 s on 8 vCPUs (AMD EPYC).", "r²SCAN+rVV10 search for saddles and their ends in our DFT code, with the learned potential PET-MAD choosing the steps, 3 runs (131 atoms): 842 to 22,249 s each on 16 vCPUs (AMD EPYC).", "rev-vdW-DF2 single point of a molecule in our DFT code, with a search for lower electronic states (5 atoms): 14 s on 8 vCPUs (AMD EPYC).", "RPBE single point of a molecule in our DFT code, with a search for lower electronic states (5 atoms): 26 s on 8 vCPUs (Intel Xeon).", "HSE06-D3(BJ) single point of a molecule in our DFT code, with a search for lower electronic states (5 atoms): 14 s on 8 vCPUs (AMD EPYC).", "rev-vdW-DF2 single point in our DFT code, with a search for lower electronic states (126 atoms): 79 s on 16 vCPUs (AMD EPYC).", "RPBE single point in our DFT code, with a search for lower electronic states (126 atoms): 74 s on 16 vCPUs (AMD EPYC).", "HSE06-D3(BJ) single point in our DFT code, with a search for lower electronic states (126 atoms): 25 s on one H200.", "rev-vdW-DF2 single points on 3 structures in our DFT code, with a search for lower electronic states, 2 runs (131 atoms): 504 to 1,572 s each on 16 vCPUs (Intel Xeon).", "RPBE single points on 3 structures in our DFT code, with a search for lower electronic states, 2 runs (131 atoms): 266 to 698 s each on 16 vCPUs (AMD EPYC, AMD EPYC 9755).", "HSE06-D3(BJ) single points on 3 structures in our DFT code, with a search for lower electronic states, 2 runs (131 atoms): 83 to 88 s each on one H100.", "r²SCAN+rVV10 force constants by finite differences in our DFT code, 6 runs (126 to 131 atoms): 372 to 10,238 s each on 16 vCPUs (AMD EPYC, Intel Xeon, Intel Xeon 6975P-C).", "r²SCAN+rVV10 force constants by finite differences in our DFT code (5 atoms): 126 s on 8 vCPUs (Intel Xeon).", "search for paths from the adsorbed complex with the learned potential PET-MAD and D3(BJ) (131 atoms): 1,881 s on 8 vCPUs (AMD EPYC).", "r²SCAN+rVV10 search for a saddle in our DFT code, with the learned potential PET-MAD choosing the steps, 2 runs (131 atoms): 414 to 708 s each on 16 vCPUs (AMD EPYC).", "ωB97M-V single point of a molecule in our DFT code, with a search for lower electronic states (5 atoms): 36 s on 8 vCPUs (AMD EPYC).", "ωB97M-V single point in our DFT code, with a search for lower electronic states (126 atoms): 67 s on one H200.", "ωB97M-V single points on 3 structures in our DFT code, with a search for lower electronic states (131 atoms): 226 s on one H100."]}